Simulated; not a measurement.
{"formula": "Bi4B6O15", "space_group": "C2/c", "property": "orbital make-up of the electronic states", "method": {"name": "r²SCAN, with Löwdin's projections of the states", "program": "our DFT code", "known_error": "In our tests on 61 crystals, our DFT code and VASP agreed within 0.05 eV on a centre and 1 point on a share nine times in ten, but another choice of orbitals often changes a share by 10 to 60% of itself, and typically moves a centre by 0.1 eV, or by 0.3 for an early metal's d and 0.7 for a metal's p."}, "notes": ["Our DFT code projects the states on free atoms' orbitals, made orthogonal by Löwdin's method, and our own script averages over energy, so counts and shares are approximate.", "A shell's centre is the mean energy of the middle 80% of its filled states, over all its element's atoms, and its marks are the means around their 10% and 90% points. Its count includes its share of the bonds, so a formally empty shell has one too.", "What a shell has below the lowest energy that is counted, as in the 2s bands of N, O and F, is left out, so its count can be short.", "Energies are from the valence-band top, and states are counted down to −12 eV, or −17 for Bi 6s. A shell may have gaps between its marks, so its centre is a mean and needn't be a level. Weight in a distant band can pull a mark far out, and the centre too.", "The shares of the highest filled and the lowest empty state are means over any states that are degenerate with them. Those within 0.3 eV can differ, since a flatter band nearby can outweigh that state.", "The rest of the states lies in shells that aren't named, such as most elements' outer s, or in no orbital, as between the atoms.", "These states are calculated without spin–orbit coupling, which would split Bi 6p.", "The remaining notes are on the crystal's structure and ground state.", "With spin–orbit coupling a gap in r²SCAN is usually too narrow, so it needn't be nearer the real one than the gap without."], "caution": "The crystal's structure or ground state is in some doubt; see the notes after the results.", "values": {"filled_shells": {"Bi 6s": {"electrons_per_atom": 1.9, "centre_eV": -8.18, "lower_mark_eV": -10.2, "upper_mark_eV": -0.9}, "Bi 6p": {"electrons_per_atom": 1.3, "centre_eV": -3.89, "lower_mark_eV": -6.4, "upper_mark_eV": -1.6}, "B 2p": {"electrons_per_atom": 1.0, "centre_eV": -5.77, "lower_mark_eV": -8.3, "upper_mark_eV": -2.9}, "O 2p": {"electrons_per_atom": 4.9, "centre_eV": -3.35, "lower_mark_eV": -7.6, "upper_mark_eV": -0.9}}, "shares_within_0.3_eV_of_the_valence_band_top_percent": {"O 2p": 81, "Bi 6s": 14, "Bi 6p": 2, "B 2p": 1, "the rest": 2}, "shares_within_0.3_eV_of_the_conduction_band_bottom_percent": {"Bi 6p": 69, "O 2p": 14, "B 2p": 2, "Bi 6s": 1, "the rest": 14}, "shares_of_the_highest_filled_state_percent": {"O 2p": 81, "Bi 6s": 15, "Bi 6p": 2, "B 2p": 1, "the rest": 2}, "shares_of_the_lowest_empty_state_percent": {"Bi 6p": 70, "O 2p": 12, "B 2p": 2, "Bi 6s": 1, "the rest": 16}}, "structure": {"cell": {"a": 11.828, "b": 4.531, "c": 19.432, "beta": 98.09}, "sites": [["Bi", "8f", 0.1293, 0.1889, 0.0934], ["Bi", "8f", 0.1461, 0.1996, 0.2999], ["B", "8f", 0.0665, 0.2771, 0.6965], ["B", "8f", 0.0989, 0.2943, 0.9117], ["B", "8f", 0.1694, 0.2065, 0.4723], ["O", "4e", 0, 0.847, 0.25], ["O", "8f", 0.0131, 0.1893, 0.6262], ["O", "8f", 0.0765, 0.4083, 0.1997], ["O", "8f", 0.0855, 0.4015, 0.4364], ["O", "8f", 0.1279, 0.0954, 0.9712], ["O", "8f", 0.1771, 0.1194, 0.7092], ["O", "8f", 0.1826, 0.2856, 0.8631], ["O", "8f", 0.2111, 0.274, 0.5485]], "relaxed_in": "r²SCAN", "starting_structure": "a calculated one from the Materials Project"}, "ground_state": {"method": "r²SCAN", "program": "our DFT code", "energy_above_hull_meV_per_atom": 1, "magnetic_order": "none"}, "notes_on_the_results": {"notes": ["The remaining notes are on the crystal's structure and ground state.", "The ground state's band edges weren't searched for again with spin–orbit coupling, so its gap with that may be too wide.", "Without spin–orbit coupling, a wide gap in r²SCAN of an oxide of Bi is typically within about 10% of the measured edge of absorption."]}, "run_times": {"this_property": ["Our DFT code, r²SCAN single point with density of states (50 atoms, 108 k-points, 507-point k-mesh for the density of states): 2.4 min on 16 vCPUs (AMD EPYC)."]}}